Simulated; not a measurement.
{"material": "amorphous SiO₂/largely crystalline HfO₂ with an oxide layer of Sc, at 3.6×10¹⁴ cations/cm²", "family": "thinner and thicker dipole layers between amorphous silica and largely crystalline hafnia", "design": {"dopant": "Sc", "codopant": null, "share": 50, "cations": 4}, "added_cations_1e14_per_cm2": {"Sc": 3.63}, "method": "Learned potentials made this structure. NEP89 quenched the two films, and PET-MAD relaxed them, and then, with every mass set to 25 u, melted the middle of the stack at 5000 K, held it at 3200 K for 4.5 ps, cooled it to 1400 K in 9 ps and then to 100 K, and relaxed it. r²SCAN at 500 eV (PAW, Γ point, dipole correction) then relaxed it for up to 12 steps, towards 0.12 eV/Å. Atoms tagged 0 stayed where the potentials put them, and those tagged 2 moved as one body. The undoped stacks' and crystalline oxides' values were calculated beforehand in the DFT code, with the same PAW files. A threshold shift is the vacuum step of a blank, which is the same stack with a layer of HfO₂, less this stack's. The blank's layer has as many cations as this one. What HSE06 adds to the blank is taken from a blank with eight. No cell was tested for whether bonds still join the silica to the hafnia.", "check_against_measurements": "At this dose the method failed its check. With La, Al and Y, mean shifts from the blank were 0.165 V off, where predicting no shift gives 0.166, though the three came out in the measured order. From the stack with no layer, which wasn't the check's zero, they were 0.05 V off. The measured values were interpolated or scaled from other doses, and the other elements and quantities are unchecked at this one. Measured with Sc alone, in other stacks: −0.05 V for a whole film of its oxide, with fixed charge taken out (Adachi et al., ECS Transactions 11(4), 157, 2007).", "limits": "There is no silicon channel, gate metal or fixed charge, and the layer was put at the interface by hand. The potentials have no explicit long-range electrostatics. PET-MAD's energies favour large dipoles more than r²SCAN's do, so it probably exaggerates differences between layers. The slab's free faces can set its gap. The melt's height is fixed by an assumed volume for each oxide, which the added thickness mostly repeats.", "note": "This is one small glass. Its step scatters from glass to glass by 0.6 to 1.2 V, depending on the layer, so only the mean of many is a prediction. A state's shares are as the DFT code divides it among the atoms, and another division would give other shares.", "zero_of_the_shifts": "The blank only adds HfO₂ to HfO₂, which should shift nothing, yet its vacuum step lies 0.21 ± 0.05 V from that of the stack with no layer, for an unknown cause. So the zero of these shifts is unsure by about that much, and those from the blank were mostly more negative than the measured ones. This layer's mean shift is negative from the blank and positive from the stack with no layer, so the calculation doesn't show which way it moves a threshold.", "threshold_shift_of_all_cells_V": {"mean": -0.007, "standard_error": 0.067, "cells": 128, "mean_from_the_stack_with_no_layer": 0.206}, "r2SCAN": {"vacuum_step_hafnia_less_silica_eV": -2.774, "slab_gap_eV": 3.162, "highest_filled_state_shares": {"O": 0.94, "Si": 0.04, "Hf": 0.0, "Sc": 0.02}, "lowest_empty_state_shares": {"O": 0.42, "Si": 0.0, "Hf": 0.49, "Sc": 0.09}, "threshold_shift_V": 1.36, "largest_force_left_eV_per_angstrom": 0.087, "dopants": {"Sc": {"effective_coordination_number": 3.91, "oxygen_bond_angstrom": 2.014, "share_of_its_oxygens_on_Si": 0.35, "share_of_its_oxygens_on_Hf": 0.71}}, "Si_O_Si_bridges": 40, "oxygens_on_one_Si": 16, "O_O_bonds": 0}, "structure_from_the_learned_potentials": {"cell_angstrom": [10.5, 10.5, 27.0], "elements": "O O O O O Si Si Si Si O Si Si O O O O O O O O Si Si O O Si Si O O O O Si O O Si Si O O Si O O Si Si Si Si O Si O O O O O O Si Si O O O Si O O O O O Si O O O O O Si O O Hf O Hf Hf Hf Hf O O O O O O O O O O O Hf O O O O O O O O O O O O O O Hf Hf Hf O O O O O Hf Hf Hf O O O O O Hf Hf Hf Hf Hf Hf O Hf O Hf Hf O O O O O Hf Hf O O Hf O O O Sc O O O Sc O O O Sc Sc", "tags": "0110100111100100111001010110001111000011111110111000011100000000001110012211112111212112212221211212122112122121212112121221222211221111212221121111111111", "positions_angstrom": [[1.5, 6.109, 8.423], [8.129, 0.865, 12.104], [0.818, 8.892, 11.993], [9.453, 1.032, 5.096], [9.497, 9.48, 13.759], [4.208, 8.184, 6.101], [9.647, 2.476, 5.891], [9.058, 6.16, 11.029], [10.106, 8.285, 12.83], [2.186, 6.152, 12.107], [7.316, 4.151, 9.44], [3.072, 6.487, 8.289], [7.533, 4.379, 7.792], [9.735, 5.026, 11.967], [8.498, 3.562, 5.477], [2.8, 2.696, 7.415], [3.964, 9.423, 14.056], [0.899, 3.255, 10.915], [4.259, 7.737, 11.993], [9.347, 2.106, 7.454], [7.524, 4.675, 6.206], [0.1, 3.717, 12.254], [7.769, 8.031, 7.534], [2.083, 1.248, 9.73], [6.704, 9.218, 7.564], [0.408, 7.259, 8.702], [1.217, 6.222, 16.027], [3.265, 4.152, 5.33], [8.193, 6.123, 5.821], [9.105, 8.671, 5.294], [2.176, 2.257, 11.08], [5.731, 2.97, 12.532], [8.988, 0.522, 9.626], [4.449, 7.979, 13.564], [9.963, 10.041, 5.607], [0.976, 9.902, 5.088], [5.645, 8.907, 6.379], [2.952, 1.328, 8.279], [3.933, 9.94, 10.665], [2.012, 1.541, 12.518], [6.476, 7.642, 15.394], [3.609, 6.384, 11.393], [7.854, 1.275, 10.574], [4.992, 3.702, 11.281], [9.955, 6.648, 9.821], [2.338, 2.895, 5.858], [6.32, 0.809, 10.339], [3.607, 6.623, 9.802], [7.772, 5.466, 10.308], [3.351, 7.867, 7.454], [0.69, 3.065, 5.726], [9.98, 10.101, 7.229], [4.397, 5.188, 5.969], [5.142, 10.371, 9.725], [5.889, 9.135, 8.969], [4.599, 5.171, 11.807], [5.934, 4.643, 5.766], [2.359, 10.478, 5.703], [3.961, 5.355, 7.537], [3.424, 9.337, 5.281], [2.252, 0.192, 7.335], [2.692, 1.472, 5.108], [4.458, 0.77, 8.543], [8.807, 7.499, 6.428], [10.143, 7.243, 7.291], [4.354, 6.725, 5.354], [1.136, 8.6, 9.18], [8.066, 2.833, 10.069], [5.77, 3.874, 9.857], [9.003, 0.622, 8.011], [7.481, 0.161, 7.581], [8.92, 7.465, 12.012], [3.988, 5.045, 21.484], [5.138, 3.294, 21.908], [8.085, 8.807, 17.73], [7.432, 1.486, 17.278], [1.981, 5.83, 14.114], [9.815, 6.845, 15.808], [10.388, 3.304, 21.912], [1.077, 10.362, 18.301], [4.069, 6.227, 17.62], [9.038, 5.33, 16.702], [2.696, 3.301, 21.859], [7.547, 1.459, 15.075], [5.458, 5.045, 20.094], [5.623, 3.82, 15.559], [2.478, 1.405, 16.614], [5.457, 8.547, 20.092], [10.384, 10.302, 21.907], [5.638, 4.865, 17.222], [7.942, 10.301, 21.858], [7.984, 8.551, 19.9], [5.459, 1.548, 20.089], [6.847, 10.288, 18.318], [2.693, 10.298, 21.855], [1.257, 4.002, 13.406], [3.918, 1.558, 14.468], [2.737, 1.553, 19.9], [9.737, 2.611, 13.008], [2.735, 8.552, 19.895], [5.675, 8.787, 16.314], [5.135, 10.297, 21.905], [5.132, 6.795, 21.907], [4.204, 10.19, 18.237], [4.637, 8.218, 17.973], [1.323, 10.303, 20.382], [3.881, 1.634, 18.018], [7.986, 5.049, 19.903], [10.384, 6.8, 21.908], [3.026, 8.634, 16.688], [7.941, 6.804, 21.858], [6.275, 6.16, 15.867], [6.576, 3.297, 20.382], [0.323, 1.382, 17.223], [1.326, 3.304, 20.384], [9.022, 0.101, 17.128], [2.51, 4.143, 15.494], [7.988, 1.553, 19.901], [6.558, 7.183, 18.293], [7.945, 3.301, 21.859], [2.384, 4.992, 17.456], [3.985, 8.546, 21.481], [9.236, 8.55, 21.486], [2.08, 2.351, 14.489], [6.572, 6.797, 20.383], [9.239, 5.05, 21.487], [2.691, 6.802, 21.851], [3.991, 1.547, 21.483], [1.443, 6.589, 18.402], [5.733, 2.334, 14.424], [6.574, 10.298, 20.382], [0.207, 8.552, 20.096], [1.028, 3.432, 18.163], [6.835, 3.398, 18.194], [0.158, 7.101, 13.918], [5.42, 1.345, 16.63], [9.239, 1.552, 21.487], [9.096, 0.937, 13.814], [0.209, 1.556, 20.096], [2.736, 5.047, 19.898], [1.321, 6.801, 20.379], [9.968, 8.1, 17.334], [3.659, 6.796, 14.371], [0.207, 5.051, 20.094], [4.011, 10.233, 15.771], [6.064, 7.881, 13.873], [8.026, 8.028, 15.769], [3.61, 2.946, 10.882], [1.987, 9.585, 10.602], [0.35, 1.409, 15.189], [4.004, 3.663, 17.845], [9.186, 2.575, 17.385], [1.426, 8.456, 17.752], [9.298, 4.31, 18.257]]}, "structure_after_r2SCAN": {"cell_angstrom": [10.5, 10.5, 27.0], "elements": "O O O O O Si Si Si Si O Si Si O O O O O O O O Si Si O O Si Si O O O O Si O O Si Si O O Si O O Si Si Si Si O Si O O O O O O Si Si O O O Si O O O O O Si O O O O O Si O O Hf O Hf Hf Hf Hf O O O O O O O O O O O Hf O O O O O O O O O O O O O O Hf Hf Hf O O O O O Hf Hf Hf O O O O O Hf Hf Hf Hf Hf Hf O Hf O Hf Hf O O O O O Hf Hf O O Hf O O O Sc O O O Sc O O O Sc Sc", "tags": "0110100111100100111001010110001111000011111110111000011100000000001110012211112111212112212221211212122112122121212112121221222211221111212221121111111111", "positions_angstrom": [[1.5, 6.109, 8.423], [8.126, 0.944, 12.093], [0.819, 9.016, 11.888], [9.453, 1.032, 5.096], [9.577, 9.59, 13.706], [4.208, 8.184, 6.101], [9.647, 2.476, 5.891], [9.049, 6.277, 10.994], [10.123, 8.405, 12.733], [2.206, 6.273, 12.007], [7.33, 4.216, 9.425], [3.072, 6.487, 8.289], [7.533, 4.379, 7.792], [9.756, 5.16, 11.931], [8.498, 3.562, 5.477], [2.8, 2.696, 7.415], [3.992, 9.591, 13.874], [0.945, 3.39, 10.834], [4.318, 7.812, 11.858], [9.347, 2.106, 7.454], [7.524, 4.675, 6.206], [0.134, 3.852, 12.166], [7.769, 8.031, 7.534], [2.073, 1.294, 9.715], [6.704, 9.218, 7.564], [0.438, 7.296, 8.675], [1.217, 6.309, 15.903], [3.265, 4.152, 5.33], [8.193, 6.123, 5.821], [9.105, 8.671, 5.294], [2.186, 2.351, 11.014], [5.828, 3.048, 12.408], [8.995, 0.568, 9.63], [4.493, 8.145, 13.405], [9.963, 10.041, 5.607], [0.976, 9.902, 5.088], [5.645, 8.907, 6.379], [2.952, 1.328, 8.279], [3.966, 10.031, 10.694], [2.007, 1.664, 12.465], [6.537, 7.829, 15.189], [3.656, 6.44, 11.337], [7.859, 1.342, 10.552], [5.01, 3.781, 11.216], [9.972, 6.776, 9.822], [2.338, 2.895, 5.858], [6.337, 0.87, 10.306], [3.676, 6.612, 9.758], [7.785, 5.546, 10.274], [3.351, 7.867, 7.454], [0.69, 3.065, 5.726], [9.98, 10.101, 7.229], [4.397, 5.188, 5.969], [5.169, 10.403, 9.724], [5.901, 9.152, 8.982], [4.594, 5.215, 11.826], [5.934, 4.643, 5.766], [2.359, 10.478, 5.703], [3.961, 5.355, 7.537], [3.424, 9.337, 5.281], [2.252, 0.192, 7.335], [2.692, 1.472, 5.108], [4.458, 0.77, 8.543], [8.807, 7.499, 6.428], [10.143, 7.243, 7.291], [4.354, 6.725, 5.354], [1.211, 8.624, 9.116], [8.064, 2.906, 10.082], [5.771, 3.982, 9.802], [9.003, 0.622, 8.011], [7.481, 0.161, 7.581], [8.897, 7.588, 11.979], [4.106, 5.202, 21.292], [5.256, 3.452, 21.717], [8.189, 8.961, 17.543], [7.548, 1.641, 17.107], [2.039, 5.979, 13.991], [9.834, 6.949, 15.631], [10.506, 3.461, 21.721], [1.181, 10.496, 18.124], [4.171, 6.396, 17.433], [9.013, 5.468, 16.546], [2.814, 3.459, 21.667], [7.665, 1.601, 14.976], [5.577, 5.203, 19.903], [5.808, 3.961, 15.398], [2.58, 1.57, 16.466], [5.576, 8.704, 19.9], [10.503, 10.46, 21.716], [5.765, 5.036, 17.032], [8.061, 10.459, 21.666], [8.103, 8.708, 19.709], [5.577, 1.706, 19.898], [6.937, 10.438, 18.131], [2.812, 10.456, 21.663], [1.281, 4.14, 13.332], [4.015, 1.745, 14.322], [2.856, 1.711, 19.708], [9.773, 2.723, 12.88], [2.854, 8.71, 19.704], [5.748, 8.971, 16.121], [5.253, 10.455, 21.713], [5.251, 6.953, 21.715], [4.286, 10.344, 18.059], [4.738, 8.388, 17.782], [1.442, 10.461, 20.19], [4.021, 1.801, 17.832], [8.105, 5.207, 19.711], [10.502, 6.957, 21.717], [3.113, 8.787, 16.51], [8.06, 6.961, 21.666], [6.303, 6.356, 15.664], [6.695, 3.455, 20.191], [0.435, 1.541, 17.078], [1.445, 3.461, 20.192], [9.141, 0.25, 16.981], [2.665, 4.33, 15.34], [8.106, 1.71, 19.71], [6.667, 7.335, 18.105], [8.063, 3.458, 21.668], [2.507, 5.158, 17.283], [4.104, 8.704, 21.289], [9.354, 8.708, 21.294], [2.171, 2.513, 14.369], [6.691, 6.955, 20.192], [9.358, 5.207, 21.295], [2.81, 6.96, 21.659], [4.109, 1.705, 21.292], [1.562, 6.756, 18.226], [5.852, 2.449, 14.289], [6.693, 10.456, 20.191], [0.326, 8.71, 19.904], [1.135, 3.596, 17.992], [6.937, 3.544, 18.025], [0.22, 7.221, 13.786], [5.518, 1.494, 16.453], [9.358, 1.71, 21.295], [9.195, 1.054, 13.724], [0.328, 1.714, 19.904], [2.855, 5.205, 19.706], [1.44, 6.959, 20.188], [10.029, 8.205, 17.159], [3.699, 6.988, 14.247], [0.326, 5.209, 19.902], [4.07, 10.389, 15.593], [6.118, 8.093, 13.679], [8.086, 8.181, 15.59], [3.633, 3.01, 10.83], [2.035, 9.642, 10.519], [0.438, 1.576, 15.067], [4.129, 3.83, 17.671], [9.299, 2.726, 17.229], [1.489, 8.597, 17.528], [9.411, 4.459, 18.078]]}, "run_times": ["melt and quench of 2 cells with the learned potential PET-MAD, 64 runs (154 atoms): 1,883 to 4,346 s each on 4 vCPUs (AMD EPYC, Intel Xeon).", "r²SCAN relaxation, 128 runs (154 atoms): 101 to 874 s each on 16 vCPUs (AMD EPYC, Intel Xeon).", "HSE06 single point, 4 runs (154 atoms): 328 to 434 s each on 16 vCPUs (AMD EPYC)."]}